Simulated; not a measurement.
{"defect": "Zn in place of Ga", "passivant": "H", "place": "3.2 Å into the GaN from interface 1, the Ga face, (0001), of GaN under SiO₂", "stack": "SiO₂ on the polar faces of GaN", "series": ["H beside an impurity on one Ga site of GaN (at Ga116) in a stack of SiO₂ on the polar faces of GaN, by the impurity"], "model": "The clean cell has 266 atoms and is 11.5 × 11.5 Å in the plane. It repeats 12 Å of GaN and 13 Å of amorphous SiO₂, with no vacuum. In the plane the GaN has r²SCAN's lattice constant (a = 3.184 Å). The film is one small, fully bonded network of about 2.3 g/cm³, which stands in for the glass. Interface 1 has 12 Ga–O bonds to the film. Interface 2 has seven N–Si and four N–Ga bonds to the film, with four Ga atoms in the film beside it. Both faces' bonding was chosen by counting electrons, to fill every bond and to offset the crystal's polarisation. The cell has one threefold Ga atom and three threefold O atoms. The cell is one of 48 networks that were annealed by switching bonds under a model of springs, with six H atoms on chosen sorts of site. The learned potential PET-MAD relaxed the lowest, and r²SCAN chose among eight for a low energy, a clean gap, a small field in the channel and a usual density. The cell was aged until 47 anneals and pushes with PET-MAD proposed nothing that r²SCAN put 0.01 eV lower. r²SCAN then relaxed its atoms and its period. A real interface has many local structures, and this is only one.", "method": "Plane-wave PAW DFT in our DFT code, with waves that fade out about a cutoff of 510 eV and end at 561, the one k-point (¼, ¼, ¼) and 0.01 eV of Gaussian smearing. The meta-GGA r²SCAN and the screened hybrid HSE06 each relaxed all the atoms, at a fixed lattice. The learned potential PET-MAD, which knows no charge, relaxed 52 starts of the bare defect and 84 with the passivant, and proposed their forms. Rough neutral single points, and then the relaxed states' orbitals, suggested which charges could be stable with the Fermi level between about -0.3 and 3.5 eV on HSE06's scale below. No charge past ±4 was tried, nor past ±2 in a cell that differs from the clean one only by an O atom or an added H. r²SCAN relaxed the likeliest forms, and any that were built by rule, with the charge +1, 0 or −1 when bare and +2, +1 or 0 with the passivant. In each charge that the bare defect or the passivated one held, it also relaxed any new form among the lowest two that another learned potential found from those forms and 32 or more distortions. For the bare and the passivated defect that search had two rounds, whose starts and forms are counted together, repeats included. The second had more and other distortions, and handed up to twice as many forms to r²SCAN. HSE06 relaxed the lowest of them, and further starts. Each charge's lowest state was then solved again with a free spin and a search for lower electronic states. A charge counts only if it stays at the defect, and its periodic images are removed by this study's own solution of Komsa and Pasquarello's model for layered dielectrics. The single points are only of the charges that HSE06 holds. So small a cell can't show a shallow level. A layer's band edges are calculated apart, in the same functional on a k-mesh, and lined up by the potential at its inner atoms. They are the bulk material's, and lack a thin layer's confinement, though a monolayer's are those of the lone sheet. A crystal's have r²SCAN's shift from spin–orbit coupling, which nothing else has, and a glass's lie in the tails of its bands. No energy has vibrations or temperature.", "known_errors": "Against 10 measured activation energies of H₂'s reaction with dangling bonds and of the H's loss, with zero-point terms, HSE06 was 0.35 eV off on average (16% of their size). That missed our marks, but beat predicting no change between like cases. The others' mean misses were: HISS 0.36 eV (17%), r²SCAN 0.39 eV (18%). At the Si and Ge of a channel, its barriers counted from H₂ in the gas were on average 0.33 eV too low (21%), and its energies to free an H atom 0.48 eV too high (18%). Some of the measured barriers count from H₂ dissolved in the oxide, which could move that first error by 0.1 eV (6%) either way. Those are all in Si, SiGe, SiC or SiO₂, and no other material's, passivant's or step's energy was checked. r²SCAN's anharmonic X–H stretches were on average 2.6% from 12 measured ones, some of them on free surfaces. That failed our check, as it did no better between like cases than predicting no change. Against 10 measured levels of dangling bonds at Si and SiC under SiO₂, HSE06 was 0.58 eV off on average (28% of the gap). That failed our check, as it did no better between like cases than predicting no change. On Si its +1/0 levels were on average 0.31 eV too low (28%), and its 0/−1 levels 0.13 eV too high (12%). On SiC those of a C adatom over a second-layer C, which may not be the measured centre, were 2.01 eV too high (62%). On the hollow site, which was tried afterwards, its +1/0 level was 0.43 eV too low (13%), and its 0/−1 level 0.92 eV too high (28%). Against 46 measured levels of main-group defects in bulk crystals, placed in the middle of such stacks' channels, HSE06 gave a value for 43, and was 0.13 eV off on average (7% of the gap). That missed our marks, but beat predicting no change between like cases. Against 24 measured levels of transition metals placed likewise, HSE06 was 0.18 eV off on average (13% of the gap). That passed our check. Against 9 measured levels in insulators, which are less surely assigned, HSE06 gave a value for 7, and was 0.54 eV off on average (8% of the insulator's calculated gap), mostly too low. That missed our marks, but beat predicting no change between like cases. Against 36 measured valence offsets at insulators, HSE06 was 0.73 eV off on average (36% of their size), mostly too low. That missed our marks, but beat predicting no change between like cases. HSE06's isotropic hyperfine couplings were a median of 22% from 9 measured ones. That missed our marks, but beat predicting no change between like cases. This stack's HSE06 barrier for holes from GaN into amorphous SiO₂, at its (0001) face, is 1.16 eV (53%) under the median of 4 laboratories' measurements, which span 1.4 eV. This stack's HSE06 barrier for holes from GaN into amorphous SiO₂, at its (000-1) face, is 1.60 eV (60%) under the median of 2 laboratories' measurements, which span 1.1 eV. This stack's HSE06 barrier for electrons from GaN into amorphous SiO₂, at its (0001) face, is 0.31 eV (11%) over one laboratory's measurement. This stack's HSE06 barrier for electrons from GaN into amorphous SiO₂, at its (000-1) face, is 1.10 eV (52%) over one laboratory's measurement. A 4×4 k-mesh moved r²SCAN's formation energies of seven defects by up to 0.03 eV (about 1%) in a stack on Si that is 12 Å wide, and a Si vacancy's by 0.18 eV (about 5%) in one of 11 Å. The search for forms had one round unless the method says two, and it can miss a lower one, above all in a glass. After one round, a harder search put some charge over 0.1 eV lower in r²SCAN in 18 of 70 random defects, by 0.55 eV on average (19% of those formation energies) and up to 1.3. After two, a third round did so in 8 of 50 others, by 0.47 eV on average (23% of those formation energies) and up to 1.0. A state with fewer than two unpaired electrons had our DFT code's light search for lower electronic states, and its standard one lowered none of 180 such states. In 139 defects, VASP's r²SCAN levels on the same structures differed by 0.02 eV on average (0.8% of the first layer's HSE06 gap). In 73 cases drawn at random, a wider search from another seed found a passivated form over 0.1 eV lower in r²SCAN for 21, by up to 3.44 eV (74% of its binding energy). In 69 cases, VASP's r²SCAN binding energy on the same structures differed by 0.03 eV on average (0.5%).", "notes": ["The lone interstitial: In HSE06's charge +1 it brings the new bonds N8–Ga53 and N68–H267. In HSE06's charge −1 it brings the new bonds Ga48–H267, Ga55–H267 and Ga58–H267.", "With the passivant: Other charges were tried only in r²SCAN, which gave none that HSE06 took up. This cell can't show a shallow level."], "conventions": "Edges, levels and orbitals count from each functional's own valence edge of GaN, where that layer comes nearest to the bare defect, though a lone interstitial inside that layer counts from the edge at its own place. A built-in field makes that edge vary with depth, which moves any energy that changes the charge. A binding energy is what it takes to remove the passivant, and a reaction energy is negative where passivation gives energy off. An energy at an edge or at mid-gap has the Fermi level there in GaN, and each defect in its lowest held charge. Atoms keep their numbers in the clean stack, added ones follow those, and z runs across the layers. Each near atom is at its periodic image nearest the defect, so a bond may cross the cell's edge. An IAO charge is an atom's charge in our DFT code's intrinsic atomic orbitals.", "band_edges_eV": {"HSE06": {"GaN": {"valence": 0.0, "conduction": 3.21}, "amorphous SiO₂": {"valence": -1.03, "conduction": 6.45}}, "HISS": {"GaN": {"valence": 0.0, "conduction": 4.06}, "amorphous SiO₂": {"valence": -1.32, "conduction": 7.22}}, "TASK": {"GaN": {"valence": 0.0, "conduction": 3.11}, "amorphous SiO₂": {"valence": -0.9, "conduction": 7.6}}, "r²SCAN": {"GaN": {"valence": 0.0, "conduction": 2.36}, "amorphous SiO₂": {"valence": -0.76, "conduction": 5.61}}, "G₀W₀ from HSE06, in the bulk crystal, on HSE06's scale, with no like correction to the defect's levels": {"known_error": "G₀W₀'s edges aren't shown to be better than the hybrids'. It has no vertex terms or vibrations, its gap of Si is 1.41 eV, or 26% over the 1.12 measured at room temperature, and a start from r²SCAN made seven crystals' gaps 6 to 15% narrower.", "GaN": {"valence": -0.8, "conduction": 3.11}}}, "binding_energy_eV": {"against a free H atom": {"with both in charge 0": {"HSE06": 4.1, "HISS": 4.44, "r²SCAN": 3.68}, "at the valence edge": {"HSE06": 4.1, "HISS": 4.44, "r²SCAN": 3.68}, "at mid-gap": {"HSE06": 2.79, "HISS": 2.82, "r²SCAN": 2.68}, "at the conduction edge": {"HSE06": 1.19, "HISS": 0.79, "r²SCAN": 1.5}}, "against interstitial H, as found at one place 4.8 Å into the GaN": {"at the valence edge, where HSE06 gives that the charge +1": {"HSE06": 1.15, "r²SCAN": 1.25}, "at mid-gap, where HSE06 gives that the charge +1": {"HSE06": 1.44, "r²SCAN": 1.43}, "at the conduction edge, where HSE06 gives that the charge −1": {"HSE06": 0.69, "r²SCAN": 1.15}}}, "reaction_energy_at_mid-gap_eV": {"exchanging atoms with H₂ molecules": {"HSE06": -0.53, "HISS": -0.56, "r²SCAN": -0.35}}, "effect on the gap of GaN": {"bare, it has a deep level in the gap; with the passivant, it is neutral across the gap": ["HSE06", "HISS", "r²SCAN"]}, "lowest_held_charges_as_the_Fermi_level_rises_through_that_gap": {"bare": {"HSE06": ["0", "−1"], "HISS": ["0", "−1"], "TASK": ["0", "−1"], "r²SCAN": ["0", "−1"]}, "passivated": {"HSE06": ["0"], "HISS": ["0"], "r²SCAN": ["0"]}}, "charge_transition_levels_eV": {"bare": {"0/−1": {"HSE06": 0.3, "HISS": 0.41, "TASK": 0.12, "r²SCAN": 0.18}}, "passivated": "No deep level was found."}, "agreement_of_the_functionals": {"spread_of_the_binding_energy_at_mid-gap": "0.14 eV, or 5% of HSE06's binding energy", "all_give_the_reaction_with_the_elements_one_sign": true, "all_give_one_effect_on_the_gap": true}, "bare_at_mid-gap_in_HSE06": [{"charge": "−1", "net_spin_moment_mu_B": 0, "atoms": [{"atom": "Zn267", "bonds_angstrom": {"N102": 2.009, "N98": 2.009, "N99": 2.055, "N131": 2.131}, "bond_angles_degrees": [107.5, 107.6, 109.9, 109.9, 110.1, 111.7], "iao_charge": 1.48}], "new_bonds_angstrom": {"N98–Zn267": 2.01, "N99–Zn267": 2.05, "N102–Zn267": 2.01, "N131–Zn267": 2.13}, "largest_move_of_a_host_atom_angstrom": {"within 5 Å": 0.13, "beyond": 0.06}, "included_correction_for_periodic_images_eV": 0.09}], "passivated_in_HSE06": [{"charge": "0", "net_spin_moment_mu_B": 0, "atoms": [{"atom": "Zn267", "bonds_angstrom": {"N102": 1.936, "N98": 1.936, "N99": 1.937}, "bond_angles_degrees": [118.6, 119.3, 119.6], "iao_charge": 1.45}, {"atom": "H268", "bonds_angstrom": {"N131": 1.021}, "iao_charge": 0.23}], "new_bonds_angstrom": {"N98–Zn267": 1.94, "N99–Zn267": 1.94, "N102–Zn267": 1.94, "N131–H268": 1.02}, "largest_move_of_a_host_atom_angstrom": {"within 5 Å": 0.38, "beyond": 0.12}, "included_correction_for_periodic_images_eV": 0.0, "near_atoms_angstrom": {"Zn267": [-0.13, 0.14, -0.98], "H268": [0.13, -0.14, 0.98], "N131": [-0.04, 0.11, 1.96], "N98": [-0.59, -1.73, -1.16], "N102": [1.72, 0.66, -1.15], "N99": [-1.52, 1.48, -1.16], "Ga144": [-1.43, 1.42, 1.82], "Ga113": [0.7, -2.93, -0.41], "Ga118": [2.95, -0.63, -0.45], "Ga147": [1.82, 0.72, 2.36], "Ga143": [-0.66, -1.75, 2.46], "Ga110": [-2.33, -2.15, -0.46], "N133": [2.96, -0.65, 1.55], "N128": [0.66, -2.97, 1.63], "N125": [-2.31, -2.16, 1.48], "Ga83": [-0.58, -1.69, -3.11], "Ga87": [1.68, 0.64, -3.11], "N71": [-0.13, 0.14, -3.73], "Ga84": [-1.48, 1.43, -3.12]}}], "hydrogen's_vibrations_in_r²SCAN": {"charge": "0", "stretches_with_only_that_bond's_atoms_moving_per_cm": [{"bond": "N131–H268", "length_angstrom": 1.026, "with_H": {"harmonic": 3322, "anharmonic_fundamental": 3154}, "with_D": {"harmonic": 2427, "anharmonic_fundamental": 2337}}], "harmonic_modes_of_its_H_with_all_other_atoms_held_per_cm": [775, 906, 3224], "their_zero_point_energy_eV": {"H": 0.304, "D": 0.215}}, "higher_forms_with_the_passivant": {"charge 0": {"HSE06": [{"eV_higher": 0.14, "net_spin_moment_mu_B": 0, "new_bonds_angstrom": {"N98–Zn267": 1.95, "N99–H268": 1.01, "N102–Zn267": 1.96, "N131–Zn267": 1.97, "Zn267–H268": 1.89}}], "r²SCAN": [{"eV_higher": 0.11, "net_spin_moment_mu_B": 0, "new_bonds_angstrom": {"N98–Zn267": 1.95, "N99–H268": 1.02, "N102–Zn267": 1.96, "N131–Zn267": 1.97, "Zn267–H268": 1.88}}, {"eV_higher": 0.24, "net_spin_moment_mu_B": 0, "new_bonds_angstrom": {"N98–H268": 1.01, "N99–Zn267": 1.98, "N102–Zn267": 1.93, "N131–Zn267": 1.98, "Zn267–H268": 1.83}}, {"eV_higher": 0.58, "net_spin_moment_mu_B": 0, "new_bonds_angstrom": {"N98–H268": 1.03, "N99–Zn267": 2.0, "N102–Zn267": 1.96, "N131–Zn267": 2.05}}, {"eV_higher": 0.9, "net_spin_moment_mu_B": 0, "new_bonds_angstrom": {"N98–Zn267": 2.02, "N99–Zn267": 2.05, "N101–H268": 1.02, "N102–Zn267": 2.01, "Ga113–H268": 1.93, "N131–Zn267": 2.12}, "broken_bonds_angstrom": {"N101–Ga113": 2.83}}]}}, "charges_tried_and_not_held_with_the_passivant": {"r²SCAN": {"+2": "a hole lay in the stack's own filled states, wholly or in part", "+1": "a hole lay in the stack's own filled states, wholly or in part"}}, "run_times": ["r²SCAN relaxation in our DFT code, 28 runs (266 to 267 atoms): 59 to 561 s each on 16 vCPUs (AMD EPYC, Intel Xeon).", "search of the defect's forms with the learned potential PET-MAD, 6 runs (266 to 267 atoms): 189 to 942 s each on 16 vCPUs (AMD EPYC).", "r²SCAN single point with a search for lower states in our DFT code, 4 runs (266 to 267 atoms): 203 to 272 s each on 16 vCPUs (AMD EPYC).", "r²SCAN rough single points on the proposed forms in our DFT code, 18 runs (266 to 267 atoms): 127 to 236 s each on 16 vCPUs (AMD EPYC, AMD EPYC 9755, Intel Xeon 6975P-C).", "r²SCAN relaxation in our DFT code, 35 runs (266 to 267 atoms): 11 to 27 s each on one H100.", "relaxations with a learned potential, and not DFT, 12 runs (266 to 267 atoms): 4 to 15 s each on one shared H100.", "r²SCAN single point with a search for lower states in our DFT code, 4 runs (266 to 267 atoms): 15 to 44 s each on one H100.", "HSE06 relaxation in our DFT code (266 atoms): 371 s on 16 vCPUs (AMD EPYC).", "HSE06 single point with a search for lower states in our DFT code, 3 runs (266 to 267 atoms): 37 to 42 s each on one H200.", "HSE06 relaxation in our DFT code, 7 runs (266 to 267 atoms): 16 to 40 s each on one H100.", "HSE06 single point with a search for lower states in our DFT code, 4 runs (266 to 267 atoms): 40 to 54 s each on one H100.", "HISS single point with a search for lower states in our DFT code, 3 runs (266 to 267 atoms): 63 to 86 s each on one H100.", "HISS single point with a search for lower states in our DFT code (266 atoms): 93 s on one H200.", "TASK single point with a search for lower states in our DFT code, 2 runs (266 atoms): 15 to 19 s each on one H100.", "TASK single point with a search for lower states in our DFT code (266 atoms): 142 s on 16 vCPUs (AMD EPYC).", "r²SCAN displacements of hydrogen in our DFT code (267 atoms): 786 s on 16 vCPUs (AMD EPYC 9755).", "HSE06 relaxation in our DFT code, 4 runs (267 atoms): 19 to 29 s each on one H200."]}